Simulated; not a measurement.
{"formula": "ThAgSn", "space_group": "P6_3/mmc", "property": "optical response and colour of a metal", "method": {"name": "r²SCAN", "program": "dft", "known_error": "In our tests on 21 metals, its reflectance near 633 nm missed the measured one by 4 percentage points in the median, but by 19 to 28 in copper, TiN and AuAl₂, and in an earlier test by 38 in VN."}, "notes": ["The spectrum is that of independent particles, without local fields or spin–orbit coupling. The free electrons' damping isn't calculated, but taken as 0.1 eV. The transitions between bands are smeared by 0.1 eV, and their lifetimes, which would smooth peaks and dips, are left out.", "A reflectance is a flat surface's at normal incidence, and the colour is that of its mirror reflection in daylight. They and ε are means over polarisations. The film is free-standing and has that mean ε, and the sunlight is AM1.5G. The sphere is far smaller than the wavelength, and a value for a range is a mean over photon energy.", "r²SCAN puts the filled d bands of Ag too high, so any transitions from them begin too low, in a true metal by some tenths of an eV.", "The lowest plasmon is taken as the first energy at which ε₁ rises through zero with an ε₂ under 2, or under 5 if that zero is sharp. The strongest peak of energy loss can lie far higher. Over 8 eV ε₁ often grazes zero, so the plasmon can be many eV wide, and another zero could have counted. Its energy hasn't been tested against measurement."], "values": {"unscreened_plasma_energy_of_free_electrons_eV": 2.82, "least_unscreened_plasma_energy_over_polarisations_eV": 2.16, "polarisation_of_plasmon_and_onset": "along c", "lowest_plasmon_eV": 13.52, "interband_onset_eV": null, "reflectance_percent": {"450 nm": 52, "550 nm": 50, "633 nm": 53, "650 nm": 52}, "permittivity_at_633_nm": {"ε1": 3.2, "ε2": 22}, "interband_ε2": {"0.5 eV": 22, "0.75 eV": 24, "1 eV": 43, "1.25 eV": 33, "1.5 eV": 23, "2 eV": 21, "3 eV": 14, "5 eV": 9.6}, "colour_CIELAB": {"L*": 77, "a*": 3, "b*": -1, "C*": 3}, "sunlight_absorbed_by_an_opaque_piece_percent": 46, "daylight_through_a_10_nm_film_percent": 24, "width_of_hyperbolic_range_eV": 0.0, "absorption_of_a_small_sphere_in_water_um2_per_um3": {"400 to 700 nm": 15, "700 to 1350 nm": 4.6}, "mean_interband_ε2_from_800_to_2500_nm": 30}, "structure": {"cell": {"a": 4.787, "c": 7.684}, "sites": [["Th", "2a", 0, 0, 0], ["Ag", "2c", "1/3", "2/3", 0.25], ["Sn", "2d", "1/3", "2/3", 0.75]], "relaxed_in": "r²SCAN", "starting_structure": "a calculated one from the Open Quantum Materials Database"}, "ground_state": {"method": "r²SCAN", "program": "dft", "energy_above_hull_meV_per_atom": 0, "magnetic_order": "none"}, "notes_on_the_results": {"notes": ["The free electrons' plasma energy is 2.82 eV (2.2 across c and 3.8 along c). The plasmon is given for light polarised along c, where the crystal conducts best. That polarisation's ε₁ first rises through zero at 0.54 eV, but with an ε₂ of 16 that is too damped to count as a plasmon. The lowest zero that is sharp, or has little loss, is the plasmon at 13.52 eV.", "Up to 8 eV, the mean ε₂ of the transitions between bands has a local peak of 45 at 1.0 eV. For light polarised along c, the ε₂ of the transitions between bands is already over 1 at 0.3 eV, the lowest energy that is looked at, so no onset is given. A clear window, in which it stays under 1 just above the plasmon, is looked for only where the plasmon lies under 5 eV.", "At 633 nm, depending on the polarisation, it reflects 52% across c and 55% along c, a contrast of 3 points.", "The absorption of a small sphere of it in water has no strong, clear peak between 0.5 and 5 eV, but rises to 53 μm² per μm³ by 5 eV. The sphere's plasmon needs ε₁ near −3.5 and a small ε₂.", "From 1.97 eV to 2.77 eV, ε₁ is negative for one polarisation and positive for another, and that is the widest of several such stretches. But to count as hyperbolic it has to be larger in size than ε₂ in both, and no such range is 0.05 eV wide. Within that stretch it comes nearest at 2.16 eV, where ε is 3.5 + 19i across c and −3.1 + 18i along c."]}, "run_times": {"this_property": ["r²SCAN single point with independent-particle optics (6 atoms, 486 k-points, 113 bands, k·p interpolation between the k-points): 74 s on 4 vCPUs (Intel Xeon)."]}}